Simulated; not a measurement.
{"formula": "Ga8SbAs7", "space_group": "F-43m", "property": "Seebeck coefficient against doping and temperature", "of": {"carriers": "electrons"}, "method": {"name": "Boltzmann equation at a constant relaxation time, on r²SCAN's bands with spin–orbit coupling", "program": "The DFT code and BoltzTraP2 26.3.1", "known_error": "In our tests on 18 doped crystals with gaps under 1 eV in r²SCAN, it missed 76 measured coefficients by 24 μV/K in the median, and nine in ten by under 100."}, "notes": ["BoltzTraP2 interpolated the bands from 59 k-points that symmetry leaves distinct, and misses further points near the edges by about 1 meV.", "Each mass is that of one parabolic band with as many electrons and the same conductivity or Seebeck coefficient. Those are of the electrons alone, and count the undoped crystal's own among them.", "While one sign of carrier conducts, the coefficient depends on how the relaxation time changes with energy, and not on its length. The second set of values has scattering in proportion to the density of states, which in doped crystals missed measurements by more, nearly always falling short, and sometimes had the wrong sign.", "Doping only moves the Fermi level in the static crystal's bands, which is crude at 10²¹ per cm³. Phonon drag and polarons are left out, and whether the crystal can be so doped or so heated isn't calculated.", "The remaining notes are on the crystal's structure and ground state.", "With spin–orbit coupling a gap in r²SCAN is usually too narrow, so it needn't be nearer the real one than the gap without."], "caution": "Some of these results are doubtful; see the notes after them.", "structure": {"cell": {"a": 11.455}, "sites": [["Ga", "16e", 0.1295, 0.1295, 0.1295], ["Ga", "16e", 0.6247, 0.6247, 0.6247], ["Sb", "4a", 0, 0, 0], ["As", "4b", 0.5, 0.5, 0.5], ["As", "24g", 0.0001, 0.25, 0.25]], "relaxed_in": "r²SCAN", "starting_structure": "an ordered model of a disordered alloy, made by putting other elements into a structure from the Materials Project or the Crystallography Open Database and relaxing it with the learned potential PET-OMat"}, "values": {"net_doping_per_cm3": [1e+18, 1e+19, 1e+20, 1e+21], "seebeck_coefficient_microvolt_per_K": {"300 K": [-123, -41, null, null], "600 K": [-208, -86, null, null], "900 K": [-216, -148, null, null]}, "seebeck_coefficient_with_scattering_by_density_of_states_microvolt_per_K": {"300 K": [-69, -6, null, null], "600 K": [-135, -16, null, null], "900 K": [-165, -40, null, null]}, "conductivity_over_relaxation_time_1e18_per_ohm_m_s": {"300 K": [0.49, 3.1, null, null], "600 K": [0.43, 2.9, null, null], "900 K": [0.49, 2.6, null, null]}, "undoped_seebeck_coefficient_microvolt_per_K": {"300 K": -522, "600 K": -253, "900 K": -167}, "undoped_seebeck_coefficient_with_scattering_by_density_of_states_microvolt_per_K": {"300 K": -669, "600 K": -322, "900 K": -210}, "undoped_conductivity_over_relaxation_time_1e18_per_ohm_m_s": {"300 K": 0.00033, "600 K": 0.048, "900 K": 0.31}, "undoped_carriers_of_each_sign_per_cm3": {"300 K": 500000000000000.0, "600 K": 9.2e+16, "900 K": 7.5e+17}, "fermi_level_above_the_conduction_band_bottom_eV": {"300 K": [0.07, 0.26, null, null], "600 K": [0.03, 0.24, null, null], "900 K": [-0.01, 0.2, null, null]}, "conductivity_mass_in_electron_masses": {"300 K": [0.057, 0.09, null, null], "600 K": [0.067, 0.096, null, null], "900 K": [0.083, 0.11, null, null]}, "seebeck_mass_in_electron_masses": {"300 K": [0.047, 0.064, null, null], "600 K": [0.052, 0.07, null, null], "900 K": [0.066, 0.094, null, null]}, "highest_power_factor_over_relaxation_time_1e10_W_per_m_K2_s": {"300 K": 1.7, "600 K": 10, "900 K": 27}, "doping_at_that_power_factor_per_cm3": {"300 K": 5e+19, "600 K": 7e+19, "900 K": 1e+20}, "seebeck_coefficient_at_that_power_factor_microvolt_per_K": {"300 K": -44, "600 K": -97, "900 K": -141}, "with_a_coefficient_of_at_least_100_microvolt_per_K": {"highest_power_factor_over_relaxation_time_1e10_W_per_m_K2_s": {"300 K": 0.75, "600 K": 2.2}, "doping_at_that_power_factor_per_cm3": {"300 K": 9e+17, "600 K": 5e+18}, "seebeck_coefficient_at_that_power_factor_microvolt_per_K": {"300 K": -132, "600 K": -114}}, "gap_of_these_bands_eV": 0.42}, "ground_state": {"method": "r²SCAN", "program": "dft", "energy_above_hull_meV_per_atom": 18, "magnetic_order": "none"}, "notes_on_the_results": {"notes": ["The undoped crystal's own electrons and holes change the coefficient by 10 μV/K or more up to 10¹⁸ per cm³ at 900 K, and the second set's often at heavier doping and lower temperature too. Those values hang on the gap, and on giving electrons and holes the same relaxation time. r²SCAN usually makes a gap too narrow. HSE06 gives these bands a gap of 0.83 eV.", "The bands have a gap of 0.42 eV, against a gap of 0.55 eV without spin–orbit coupling.", "Within 0.3 eV of their bottom, the conduction bands have minima at Γ (one valley).", "The undoped values hang on the gap, and the coefficient above all on the assumption that electrons and holes have the same relaxation time. At 300 and 600 K they hold only for a perfect crystal, since a real one's defects can outnumber so few carriers.", "A null Seebeck coefficient at one doping is where the Fermi level would lie over 0.5 eV beyond the gap, which wasn't calculated.", "The highest power factor is sought among the dopings of 10¹⁷ to 10²¹ per cm³ that give the coefficient the carriers' own sign, and leave the Fermi level within 0.5 eV of the gap. At 300, 600 and 900 K it is still rising at one of those limits. At 300 and 600 K its coefficient is under 100 μV/K in size, so the carriers' own conduction of heat would leave a poor thermoelectric.", "The remaining notes are on the crystal's structure and ground state.", "Without spin–orbit coupling, a narrow gap in r²SCAN of a compound of Sb, Te, Hg or Tl can be too wide as well as too narrow."]}, "run_times": {"this_property": ["r²SCAN+SOC single point with band energies, 4 runs (16 atoms, 4×4×4 k-mesh): from 19 s (bands at 7 k-points) to 54 s (bands at 40 k-points) on 16 vCPUs (AMD EPYC), summing to 2.2 min.", "BoltzTraP2, band interpolation and Boltzmann transport (16 atoms, 24 bands, 59 irreducible k-points): 7 s on 4 vCPUs (AMD EPYC).", "BoltzTraP2, band interpolation and search for valleys (16 atoms, 24 bands, 59 irreducible k-points): 7 s on 4 vCPUs (AMD EPYC).", "Together these used 36 vCPU-minutes."]}}